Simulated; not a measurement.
{"formula": "Na2S2", "space_group": "P-62m", "property": "Seebeck coefficient against doping and temperature", "of": {"carriers": "holes"}, "method": {"name": "Boltzmann equation at a constant relaxation time, on HSE06's bands with spin–orbit coupling, as our own script fitted them to its levels and r²SCAN's", "program": "The DFT code and BoltzTraP2 26.3.1", "known_error": "In our only tests with gaps over 1 eV in r²SCAN, on three oxides and TiCoSb, whose gaps reach 2.2 eV, it fell short of all 14 measured coefficients, typically by a third."}, "notes": ["BoltzTraP2 interpolated the bands from 186 k-points that symmetry leaves distinct, and misses further points near the edges by about 2 meV.", "Each mass is that of one parabolic band with as many holes and the same conductivity or Seebeck coefficient.", "The values without an axis are for grains of all orientations side by side.", "While one sign of carrier conducts, the coefficient depends on how the relaxation time changes with energy, and not on its length. The second set of values has scattering in proportion to the density of states, which in doped crystals missed measurements by more, nearly always falling short, and sometimes had the wrong sign.", "Doping only moves the Fermi level in the static crystal's bands, which is crude at 10²¹ per cm³. Phonon drag and polarons are left out, and whether the crystal can be so doped or so heated isn't calculated.", "The remaining notes are on the crystal's structure and ground state.", "The gap in r²SCAN is typically 20 to 30% too narrow, by our tests."], "caution": "Some of these results are doubtful; see the notes after them.", "values": {"net_doping_per_cm3": [1e+18, 1e+19, 1e+20, 1e+21], "seebeck_coefficient_microvolt_per_K": {"300 K": [561, 366, 194, 72], "600 K": [685, 487, 295, 130], "900 K": [748, 550, 354, 173]}, "seebeck_coefficient_with_scattering_by_density_of_states_microvolt_per_K": {"300 K": [464, 271, 113, 39], "600 K": [592, 395, 210, 75], "900 K": [664, 466, 274, 112]}, "seebeck_coefficient_by_axis_microvolt_per_K": {"a": {"300 K": [550, 356, 191, 71], "600 K": [680, 482, 291, 123], "900 K": [738, 540, 344, 160]}, "c": {"300 K": [567, 372, 196, 73], "600 K": [688, 490, 298, 135], "900 K": [753, 555, 359, 180]}}, "conductivity_over_relaxation_time_1e18_per_ohm_m_s": {"300 K": [0.022, 0.22, 2.1, 20], "600 K": [0.02, 0.2, 2.0, 19], "900 K": [0.019, 0.19, 1.9, 18]}, "conductivity_over_relaxation_time_by_axis_1e18_per_ohm_m_s": {"a": {"300 K": [0.012, 0.12, 1.1, 11], "600 K": [0.011, 0.11, 1.1, 10], "900 K": [0.0099, 0.099, 0.98, 9.1]}, "c": {"300 K": [0.041, 0.41, 4.0, 38], "600 K": [0.039, 0.39, 3.9, 37], "900 K": [0.037, 0.37, 3.7, 36]}}, "undoped_seebeck_coefficient_microvolt_per_K": {"900 K": -692}, "undoped_seebeck_coefficient_with_scattering_by_density_of_states_microvolt_per_K": {"900 K": -894}, "undoped_seebeck_coefficient_by_axis_microvolt_per_K": {"a": {"900 K": 463}, "c": {"900 K": -846}}, "undoped_conductivity_over_relaxation_time_1e18_per_ohm_m_s": {"900 K": 0.0001}, "undoped_conductivity_over_relaxation_time_by_axis_1e18_per_ohm_m_s": {"a": {"900 K": 1.8e-05}, "c": {"900 K": 0.00027}}, "undoped_carriers_of_each_sign_per_cm3": {"900 K": 1200000000000000.0}, "fermi_level_below_the_valence_band_top_eV": {"300 K": [-0.1, -0.03, 0.04, 0.18], "600 K": [-0.26, -0.14, -0.02, 0.16], "900 K": [-0.46, -0.28, -0.09, 0.13]}, "conductivity_mass_in_electron_masses": {"300 K": [1.3, 1.3, 1.3, 1.4], "600 K": [1.4, 1.4, 1.4, 1.5], "900 K": [1.5, 1.5, 1.5, 1.6]}, "seebeck_mass_in_electron_masses": {"300 K": [1.7, 1.7, 2.0, 2.5], "600 K": [2.2, 2.2, 2.3, 2.5], "900 K": [2.4, 2.4, 2.4, 2.5]}, "highest_power_factor_over_relaxation_time_1e10_W_per_m_K2_s": {"300 K": 11, "600 K": 32, "900 K": 54}, "doping_at_that_power_factor_per_cm3": {"300 K": 6e+20, "600 K": 1e+21, "900 K": 1e+21}, "seebeck_coefficient_at_that_power_factor_microvolt_per_K": {"300 K": 96, "600 K": 130, "900 K": 173}, "with_a_coefficient_of_at_least_100_microvolt_per_K": {"highest_power_factor_over_relaxation_time_1e10_W_per_m_K2_s": {"300 K": 11}, "doping_at_that_power_factor_per_cm3": {"300 K": 5e+20}, "seebeck_coefficient_at_that_power_factor_microvolt_per_K": {"300 K": 100}}, "gap_of_these_bands_eV": 1.89}, "structure": {"cell": {"a": 7.587, "c": 5.364}, "sites": [["Na", "3f", 0.3102, 0, 0], ["Na", "3g", 0.644, 0, 0.5], ["S", "2e", 0, 0, 0.3016], ["S", "4h", "1/3", "2/3", 0.1999]], "relaxed_in": "r²SCAN", "starting_structure": "a calculated one from the Materials Project"}, "ground_state": {"method": "r²SCAN", "program": "dft", "energy_above_hull_meV_per_atom": 0, "magnetic_order": "none"}, "notes_on_the_results": {"notes": ["The bands are r²SCAN's, corrected by a fit to HSE06's own levels at 36 k-points. Near the edges the fit misses a point that is left out of it by about 1 meV, on average.", "The bands have a gap of 1.89 eV, against a gap of 1.16 eV in r²SCAN with spin–orbit coupling.", "Within 0.3 eV of their top, the valence bands have maxima at Γ (one valley), at Γ (one valley, 0.07 eV lower), at a point near k = (0.38, 0.22, 0) (6 valleys, in one spin–orbit branch, 0.26 eV lower) and at K (2 valleys, in one spin–orbit branch, 0.27 eV lower). Here k is in the reciprocal axes of the conventional cell. Valleys with a barrier of under 15 meV between them count as one. Where the coupling parts the spins, a valley that is named for a point may lie beside it.", "The undoped values hang on the gap, and the coefficient above all on the assumption that electrons and holes have the same relaxation time. At 900 K they hold only for a perfect crystal, since a real one's defects can outnumber so few carriers. At 900 K the coefficient can be tens of μV/K off, since the sums count no state over 18 kT from the Fermi level. At 300 and 600 K the gap is too wide for the sums to give them.", "The highest power factor is sought among the dopings of 10¹⁷ to 10²¹ per cm³ that give the coefficient the carriers' own sign, and leave the Fermi level within 0.5 eV of the gap. At 600 and 900 K it is still rising at one of those limits. At 300 K its coefficient is under 100 μV/K in size, so the carriers' own conduction of heat would leave a poor thermoelectric."]}, "run_times": {"this_property": ["r²SCAN+SOC single point with band energies, 4 runs (12 atoms, 45 k-points): from 5 s (bands at 6 k-points) to 34 s (bands at 103 k-points) on 16 vCPUs (AMD EPYC), summing to 69 s.", "Gaussian-process model of a hybrid's correction to the bands, 3 runs: 1 s each on 4 vCPUs, summing to 3 s.", "HSE06+SOC single point with band energies, 2 runs (12 atoms, 3×3×3 k-mesh, light settings): 2.2 min (bands at 12 k-points) and 3.1 min (bands at 18 k-points) on 16 vCPUs (AMD EPYC).", "BoltzTraP2, band interpolation and Boltzmann transport (12 atoms, 18 bands, 186 irreducible k-points): 5 s on 4 vCPUs (Intel Xeon).", "BoltzTraP2, band interpolation and search for valleys (12 atoms, 18 bands, 186 irreducible k-points): 4 s on 4 vCPUs (AMD EPYC).", "Together these used 1.7 vCPU-hours."]}}